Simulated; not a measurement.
{"step": "AlH3(N(CH3)3)* → AlH3* + N(CH3)3*", "covered_by": "(Cp)*, 6 in the cell, or 3.0 a nm²", "abbreviations": {"Cp": "cyclopentadienyl, C5H5"}, "face": "Al₃Sc(111)", "about": "Part of a network of reactions for the thermal atomic layer deposition of Al3Sc on itself. The slab was cut from the crystal at rev-vdW-DF2's lattice (a = 4.094 Å), and is 7.3 Å thick, with its lowest 50% of atoms held and Al and Sc outermost. In rev-vdW-DF2 it had the lowest surface energy of 9 endings of 5 low-index faces that aren't polar, each in its smallest cell, at chemical potentials midway between those of the film's equilibria with its two neighbouring solids. In rev-vdW-DF2's tests of this slab with Cl, CO and an adatom, a finer k-mesh than the energies' moved an energy of adsorption by up to 0.03 eV (2.3%), a wider cell (where the site was the same) by 0.04 eV (2.8%), and more held layers by 0.11 eV (7.6%), where the percentages are of those energies' mean size.", "method": "Plane-wave PAW DFT in our DFT code. rev-vdW-DF2 made the structures and vibrations, from starts that learned potentials proposed, and r²SCAN+rVV10, optB88-vdW and RPBE are single points on those structures. optB88-vdW is close kin to rev-vdW-DF2, so their agreement shows little. RPBE has no dispersion, so it binds large fragments too weakly, to the slab and to each other. A star marks what is adsorbed. Energies are electronic, with no zero-point energy unless they say so. PET-MAD ran with D3 dispersion. The slab is Al84Sc28, with its lowest 56 atoms held, in a cell of 2.03 nm² by 27.5 Å, with a dipole correction. Its k-mesh is 2×2 shifted for structures and 2×2 shifted for energies, which are extrapolated from a Gaussian smearing of 0.2 eV. Each energy had a search for lower electronic states. rev-vdW-DF2's also tested for a magnet, and the other methods have spin only where it found one. In a bond or a structure the slab's atoms are marked (s) and the layer's (l), and z is from the slab's highest atom under the layer alone. Atoms count as bonded within 1.22 times the sum of their covalent radii plus 0.1 Å, and hollows of different stacking aren't told apart. Wavenumbers are with the slab held still, so by the reduced mass the stretch of a bond to one of its atoms is too low, by up to about half where that atom is much the lighter. The layer is held still too, so the stretch of a heavy atom's bond to one of its light atoms can be several times too low. The layer's copies are spectators, and whatever the equation names is added to them. Every structure has that same count, which stay whole on the slab but are arranged anew, and its energy is taken against the layer alone, as its own search arranged it, which needn't be the lowest way. What is added can squeeze the spectators into the rest of a small cell, which can cost more than on a wide face at this coverage. Only a metal atom that is added, bare or in a complex, may bond to spectators, and not if one of its ligands is their like. Any other bond to one counts as another species, and so as another step. Whether such a layer would form, or last at a process's temperature, isn't tested here. Each reactant and product is at its lowest found, in a cell of its own with the whole layer. But AlH3(N(CH3)3)* was sought by landing the free molecule, so a lower form may lie behind a barrier. A path may pass through such a form, and the values still count from the given one.", "the_layer_alone_in_rev-vdW-DF2": {"copies_by_their_bonds": {"C to 1 Sc (×5)": 6}, "it_rebuilds_the_face": "It moves atoms of the slab by up to about 1.3 Å."}, "search": "The learned potential PET-MAD began 18 scans and 40 guesses with the bonds half made, tried tops in 64 further arrangements of the spectators, and refined the lowest. DFT tried 4 of its lowest paths, and a lower one may exist. Moves between sites, of the spectators too, are taken to be faster than the step.", "known_errors": ["Against 15 barriers of small molecules on Ru, Rh, Ir and NiAl, derived from measurements (three are those of functionals that match molecular beams, one of them RPBE), the mean absolute error was 0.41 eV (46% of the mean size) in rev-vdW-DF2, 0.50 (55%) in r²SCAN+rVV10, 0.35 (39%) in optB88-vdW and 0.16 (18%) in RPBE. On average rev-vdW-DF2 put the 7 from the gas 0.56 eV (77%) too low, the 5 splittings on the surface 0.29 eV (31%) too low and the 3 recombinations 0.28 eV (22%) too high. In rev-vdW-DF2, 29 differences between them of over 0.2 eV (0.87 on average) were 58% off, and 86% had the right sign. So rev-vdW-DF2 missed our pass mark (0.2 eV and 25%, with differences under 50% off and 85% right in sign). RPBE met it. Trends between faces are barely tested. No measured case had a halogen, a precursor or a large ligand, or was on Mo or a silicide.", "In all 26 whole reactions that were checked against tabulated enthalpies (of metal halides, carbonyls and RuO₄), all four methods put the way from the gaseous precursor to the film too far uphill, by a mean 1.6 to 1.9 eV a molecule (47% to 57% of the mean size). Their spread doesn't show this error, and how it's shared among the steps is unknown.", "That check is of clean faces. Among spectators only two values were checked, water's binding among O on Ru and CO's barrier to burning among O on Rh (with 0.44 of a layer, against the measured 0.5), and the mean absolute error was 0.18 eV (20% of the mean size) in rev-vdW-DF2, 0.33 (37%) in r²SCAN+rVV10, 0.18 (21%) in optB88-vdW and 0.27 (30%) in RPBE. These are too few for a pass.", "A lower arrangement may exist. A fragment that is no step's reactant has seldom had such a start.", "Of 161 random states and tops on covered faces, a search twice as long from another seed found one lower by over 0.1 eV for 29 (18%), by 1.12 eV at most, and only a higher one for 25. It found one for 1 of the 2 that had none.", "In 14 random cases with no spin in the narrower cells, VASP's r²SCAN+rVV10 gave the saddles' heights over their two ends within 0.008 eV of this program's on average (1.0% of their mean size), and 0.04 eV at worst."], "outcome": "In DFT a rough band between a minimum of the reactants and one of the products showed no saddle above both, so the top is the highest minimum on it.", "top_above_the_reactants_eV": {"covered": {"rev-vdW-DF2": 0.61, "r²SCAN+rVV10": 0.68, "optB88-vdW": 0.68, "RPBE": 0.41, "range": "0.27 eV, 45% of their mean size (0.07 eV without RPBE)"}, "clean": {"rev-vdW-DF2": 0.65, "r²SCAN+rVV10": 0.76, "optB88-vdW": 0.63, "RPBE": 0.52}}, "top_above_the_free_molecule_eV": {"covered": {"rev-vdW-DF2": -0.66, "r²SCAN+rVV10": -0.59, "optB88-vdW": -0.72, "RPBE": 0.4, "range": "1.12 eV, 189% of their mean size (0.13 eV without RPBE)", "signs": "differ, but only by RPBE's"}, "clean": {"rev-vdW-DF2": -0.85, "r²SCAN+rVV10": -0.86, "optB88-vdW": -0.87, "RPBE": -0.18}}, "rise_of_the_top_from_the_clean_face_eV": {"rev-vdW-DF2": 0.19, "r²SCAN+rVV10": 0.27, "optB88-vdW": 0.15, "RPBE": 0.57, "range": "0.42 eV, 142% of their mean size (0.12 eV without RPBE)", "signs": "agree"}, "entrance": "PET-MAD pressed the molecule through the layer onto the slab and lifted it off in several ways, and DFT relaxed only the highest point of the lowest one or two, with the height of its centre held and springs that keep its bonds from stretching far, which can raise it. A point whose layer then moved by over 0.8 Å is passed over, so the easiest way in may be lower. It lay 3.3 Å from the slab, and at -0.45 eV against the free molecule in rev-vdW-DF2. So no clear barrier over the gas was seen, but the potential may hide one further in. The layer moved by up to 0.3 Å in that relaxation, so a point further in may lie higher.", "rates": {"about": "By transition-state theory, at kT/h over the highest in free energy of the top and the two sides, with no tunnelling, diffusion or count of equivalent paths. Where two fragments meet, a constant is per site, and is to be multiplied by both coverages. The adsorbate's atoms vibrate harmonically on a rigid slab, with imaginary modes and those under 50 cm⁻¹ raised to that, which understates the entropy of what is loosely bound. They leave out the layer's own vibrations and the entropy of its arrangements. The products apart have no energy here, so no rise to them is counted.", "°C": [200, 300, 400], "forward": {"rev-vdW-DF2_zero_point_change_to_the_top_eV": -0.07, "rev-vdW-DF2_prefactor_over_the_top_at_300_°C_per_s": "4.4e+13", "log10_rate_constant_per_s": {"rev-vdW-DF2": [7.9, 9.0, 9.8], "r²SCAN+rVV10": [7.1, 8.3, 9.2], "optB88-vdW": [7.1, 8.3, 9.2], "RPBE": [9.9, 10.7, 11.2], "range": [2.8, 2.4, 2.0], "range_without_RPBE": [0.8, 0.7, 0.6]}}, "from_the_gas": {"about": "Of an ideal gas that is trapped at every collision, and then either leaves or takes this step, on 15 sites a nm². It assumes a free way to where the path begins, which may be a ready hole in the layer, so the real chance may be orders of magnitude lower.", "collisions_per_site_and_s_at_10_Pa": [8600.0, 7800.0, 7200.0], "log10_chance_per_collision_if_the_way_in_is_free": {"rev-vdW-DF2": [0.0, 0.0, 0.0], "r²SCAN+rVV10": [0.0, 0.0, 0.0], "optB88-vdW": [0.0, 0.0, 0.0], "RPBE": [-7.9, -7.0, -6.3], "range": [7.9, 7.0, 6.3], "range_without_RPBE": [0.0, 0.0, 0.0]}}}, "in_rev-vdW-DF2": {"apart": {"AlH3(N(CH3)3)*": "Al to 1 Sc; H to 1 Sc"}, "along_the_path": {"before": {"eV_against_the_top_on_the_structures_mesh": -0.49, "parting_Al1–N6_Å": 2.12, "bonded": "Al to 2 Al and 1 Sc; H to 1 Sc"}, "top": {"eV_against_the_top_on_the_structures_mesh": 0.0, "parting_Al1–N6_Å": 4.0, "bonded": "Al to 2 Al and 1 Sc; H to 1 Al; H to 1 Sc"}, "after": {"eV_against_the_top_on_the_structures_mesh": 0.0, "parting_Al1–N6_Å": 4.0, "bonded": "Al to 2 Al and 1 Sc; H to 1 Al; H to 1 Sc"}}, "at_the_top": {"bonds_to_the_slab_Å": {"Al1–Al(s)": [2.68, 2.82], "Al1–Sc(s)": [2.78], "H16–Al(s)": [1.83], "H17–Sc(s)": [2.05]}, "own_bonds_Å": {"C2–N6": 1.46, "N6–C7": 1.46, "N6–C11": 1.46, "Al1–H15": 1.6, "Al1–H16": 1.72, "Al1–H17": 1.67}, "bader_charge_e": -0.65, "bader_charges_e": {"Al1": 1.64, "C2": 0.33, "N6": -0.95, "C7": 0.33, "C11": 0.33}, "work_function_eV": {"the_layer_alone": 4.02, "with_it": 4.0}, "wavenumbers_cm-1": "25 42 65 72 105 114 154 174 249 269 289 296 384 407 415 417 460 534 546 817 1023 1026 1034 1039 1069 1085 1086 1171 1253 1256 1364 1388 1390 1426 1429 1432 1436 1451 1459 1459 1536 1829 2815 2818 2830 2961 2964 2968 3009 3014 3015", "to_the_nearest_spectators_Å": ["H16–H(l) 2.14", "H13–C(l) 2.83", "Al1–H(l) 2.85"], "structure_Å": "Al1 0.00 0.00 0.95; C2 -0.53 2.09 4.51; H3 0.17 1.36 4.08; H4 -0.18 3.10 4.29; H5 -0.54 1.96 5.62; N6 -1.86 1.90 3.94; C7 -2.34 0.54 4.19; H8 -2.44 0.33 5.27; H9 -3.32 0.40 3.72; H10 -1.63 -0.19 3.76; C11 -2.79 2.88 4.47; H12 -2.89 2.80 5.58; H13 -3.79 2.73 4.03; H14 -2.45 3.89 4.23; H15 0.65 -0.26 2.39; H16 -0.31 1.69 0.77; H17 -1.43 -0.82 0.69; Sc(s) -1.22 -0.99 -1.34; Al(s) -0.68 1.92 -1.00; Al(s) 1.53 -0.09 -1.25; H(l) -1.15 3.29 1.91; C(l) -4.18 3.37 1.30; H(l) 2.15 1.72 1.71"}}, "notes": ["Some of the clean face's values are from a cell of another width."], "doubts": ["Some of these results are doubtful; see the notes after them."], "notes_on_the_results": {"doubts": ["AlH3(N(CH3)3)*, with the layer, moves an atom of the slab by about 1.35 Å, so it doesn't simply lie on the face as that was cut.", "In rev-vdW-DF2 2 of 5 starts of AlH3(N(CH3)3)* on the clean face didn't stay as they were. The lowest of those became AlH2(N(CH3)3)* + H*, 0.21 eV below the given state, which may be short-lived.", "On PET-MAD 14 of 112 starts of AlH3(N(CH3)3)* on the clean face broke up, so it may split as it lands. Its state is only the lowest that stayed whole."]}, "run_times": ["a search for a fragment's layers with the learned potential PET-MAD (192 atoms): 4,096 s on 16 vCPUs (AMD EPYC).", "anneals by molecular dynamics, and relaxations with a learned potential, and not DFT (172 atoms): 144 s on one shared H100.", "relaxations with a learned potential, and not DFT (172 atoms): 4 s on one shared H100.", "rev-vdW-DF2 relaxation of a slab in our DFT code, 5 runs (172 atoms): 231 to 1,671 s each on 16 vCPUs (AMD EPYC, Intel Xeon).", "rev-vdW-DF2 single point on a slab in our DFT code, with a search for lower electronic states, 4 runs (172 to 189 atoms): 137 to 367 s each on 16 vCPUs (AMD EPYC, Intel Xeon).", "a search for a fragment's poses with the learned potential PET-MAD (129 atoms): 1,600 s on 16 vCPUs (AMD EPYC).", "a search for a step's saddles with the learned potential PET-MAD, 2 runs (129 to 189 atoms): 1,816 to 4,540 s each on 16 vCPUs (AMD EPYC, Intel Xeon).", "a search for a fragment's poses among spectators with the learned potential PET-MAD (189 atoms): 3,127 s on 16 vCPUs (Intel Xeon).", "rev-vdW-DF2 search for a saddle and its ends in our DFT code, with the learned potential PET-MAD choosing the steps (189 atoms): 8,043 s on 16 vCPUs (Intel Xeon).", "r²SCAN+rVV10 single point on a slab in our DFT code, with a search for lower electronic states, 2 runs (172 to 189 atoms): 128 to 335 s each on 16 vCPUs (AMD EPYC, Intel Xeon).", "optB88-vdW single point on a slab in our DFT code, with a search for lower electronic states, 2 runs (172 to 189 atoms): 63 to 113 s each on 16 vCPUs (AMD EPYC, Intel Xeon).", "RPBE single point on a slab in our DFT code, with a search for lower electronic states, 2 runs (172 to 189 atoms): 30 to 52 s each on 16 vCPUs (AMD EPYC, Intel Xeon).", "rev-vdW-DF2 force constants of an adsorbate by finite differences in our DFT code, 3 runs (189 atoms): 992 to 1,916 s each on 16 vCPUs (AMD EPYC, Intel Xeon)."]}